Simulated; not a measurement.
{"formula": "NiP4O12", "space_group": "C2/c", "property": "Bader charges", "method": {"name": "r²SCAN+U (U = 2.4 eV on Ni), with Bader's analysis of the density", "program": "our DFT code", "known_error": "In our tests on over 100 crystals, our DFT code's and VASP's mean charges of an element differed by 0.01 e in the median, and by about 0.3 e at most, in perchlorates, where our DFT code's match a calculation with all the electrons."}, "notes": ["Sites are numbered by element in the order of the structure's list, and are given only where an element's atoms differ by 0.05 e or more.", "A Bader charge is not an oxidation state: in a salt it's usually smaller, and in an alloy it also counts how the atoms share the space.", "Our own script averages the atoms' charges, and gives any maximum of the density on a bond between two like atoms of a non-metal or metalloid to those atoms.", "The remaining notes are on the crystal's structure and ground state.", "In our tests on oxides, the gap in r²SCAN with a U missed measured ones by 0.5 eV on average, and was about as often too wide as too narrow.", "r²SCAN+U can choose the wrong magnetic order, or give one to a crystal that really has none."], "structure": {"cell": {"a": 12.362, "b": 7.676, "c": 10.018, "beta": 116.48}, "sites": [["Ni", "4c", 0.25, 0.25, 0], ["P", "8f", 0.0111, 0.2497, 0.0159], ["P", "8f", 0.1812, 0.0133, 0.6861], ["O", "8f", -0.0029, 0.4177, 0.411], ["O", "8f", 0.0675, 0.1119, 0.1505], ["O", "8f", 0.0787, 0.2366, 0.9235], ["O", "8f", 0.1216, 0.1781, 0.5793], ["O", "8f", 0.2356, 0.0664, 0.8437], ["O", "8f", 0.232, 0.4282, 0.8617]], "relaxed_in": "r²SCAN+U (U = 2.4 eV on Ni)", "starting_structure": "a calculated one from the Materials Project"}, "values": {"mean_charges_e": {"Ni": 1.64, "P": 3.86, "O": -1.42}, "charges_of_unlike_sites_e": {"O1": -1.14, "O2": -1.59, "O3": -1.39, "O4": -1.58, "O5": -1.47, "O6": -1.37}, "mean_basin_volumes_Å3": {"Ni": 7.4, "P": 2.9, "O": 15.6}}, "ground_state": {"method": "r²SCAN+U", "program": "our DFT code", "energy_above_hull_meV_per_atom": 122, "magnetic_order": "ferromagnetic"}, "notes_on_the_results": {"notes": ["The basins leave out 3% of the cell, where the density is under 0.001 electrons per bohr³."]}, "run_times": {"this_property": ["Our DFT code, r²SCAN+U single point with Bader charges (34 atoms, 96 k-points, spin-polarised): 87 s on 16 vCPUs (AMD EPYC)."]}}